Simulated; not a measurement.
{"formula": "V4O9", "space_group": "C2/m", "property": "infrared spectrum", "method": {"name": "r²SCAN+U (U = 1 eV on V), from the harmonic vibrations at Γ and the Born charges, with those charges from Berry phases, and with the electronic permittivity in PBEsol+U (U = 2.4 eV on V)", "program": "dft", "known_error": "In our tests of r²SCAN on 200 measured infrared and Raman lines of 41 crystals, half of the frequencies were within 1.6% and nine in ten within 7%, soft ones worst, but no intensity was compared with a measurement; none of those tests was on a magnet."}, "notes": ["By symmetry, the optical modes are 43Ag + 35Bg, seen in Raman spectra alone; and 34Au + 41Bu, seen in infrared spectra alone.", "Only a few kinds of bond are examined in naming a mode's motion, so it may also stretch others.", "The magnetic order has less symmetry than the atoms, and the modes are averaged over its domains, so any splitting that it causes is left out.", "The lines are at their harmonic, transverse frequencies. Stability away from Γ wasn't calculated. Intensities are areas, averaged over directions and for a mole of the formula as it's written. A relative one has the largest as 100, and is null where symmetry forbids the line. Brackets give the direction of the field that is absorbed. Only the main shares of the kinetic energy are given.", "The remaining notes are on the crystal's structure and ground state.", "r²SCAN+U can choose the wrong magnetic order, or give one to a crystal that really has none.", "A U can give moments to a compound with one d electron that really has none, as it does the metal SrVO₃, and VO₂, whose ions really pair.", "With a U, an order of the d orbitals can distort a crystal far more than it really does."], "caution": "Some of these results are doubtful; see the notes after them.", "values": {"infrared_active_lines": 75, "strongest_line_cm-1": 707, "its_intensity_km_per_mol": 2527, "total_intensity_km_per_mol": 14452, "highest_polar_longitudinal_frequency_cm-1": 1064, "lines": [{"frequency_cm-1": 34, "symmetry": "Bg", "relative_intensity": null, "raman_active": true, "kinetic_energy": "V 55%, O 45%"}, {"frequency_cm-1": 49, "symmetry": "Ag", "relative_intensity": null, "raman_active": true, "kinetic_energy": "V 58%, O 42%"}, {"frequency_cm-1": 60, "symmetry": "Au (∥ b)", "relative_intensity": 0, "raman_active": false, "kinetic_energy": "V 60%, O 40%"}, {"frequency_cm-1": 62, "symmetry": "Bu (⊥ b)", "relative_intensity": 0, "raman_active": false, "kinetic_energy": "V 58%, O 42%"}, {"frequency_cm-1": 64, "symmetry": "Bg", "relative_intensity": null, "raman_active": true, "kinetic_energy": "V 56%, O 44%"}, {"frequency_cm-1": 64, "symmetry": "Ag", "relative_intensity": null, "raman_active": true, "kinetic_energy": "V 57%, O 43%"}, {"frequency_cm-1": 94, "symmetry": "Ag", "relative_intensity": null, "raman_active": true, "kinetic_energy": "V 58%, O 42%"}, {"frequency_cm-1": 96, "symmetry": "Bg", "relative_intensity": null, "raman_active": true, "kinetic_energy": "O 57%, V 43%"}, {"frequency_cm-1": 98, "symmetry": "Au (∥ b)", "relative_intensity": 0, "raman_active": false, "kinetic_energy": "O 83%, V 17%"}, {"frequency_cm-1": 98, "symmetry": "Bu (⊥ b)", "relative_intensity": 0, "raman_active": false, "kinetic_energy": "O 50%, V 50%"}, {"frequency_cm-1": 102, "symmetry": "Au (∥ b)", "relative_intensity": 0, "raman_active": false, "kinetic_energy": "O 63%, V 37%"}, {"frequency_cm-1": 107, "symmetry": "Ag", "relative_intensity": null, "raman_active": true, "kinetic_energy": "O 56%, V 44%"}, {"frequency_cm-1": 115, "symmetry": "Bg", "relative_intensity": null, "raman_active": true, "kinetic_energy": "V 54%, O 46%"}, {"frequency_cm-1": 126, "symmetry": "Au (∥ b)", "relative_intensity": 0, "raman_active": false, "kinetic_energy": "O 50%, V 50%"}, {"frequency_cm-1": 129, "symmetry": "Ag", "relative_intensity": null, "raman_active": true, "kinetic_energy": "O 76%, V 24%"}, {"frequency_cm-1": 133, "symmetry": "Bu (⊥ b)", "relative_intensity": 1, "raman_active": false, "kinetic_energy": "O 59%, V 41%"}, {"frequency_cm-1": 134, "symmetry": "Bg", "relative_intensity": null, "raman_active": true, "kinetic_energy": "O 58%, V 42%"}, {"frequency_cm-1": 141, "symmetry": "Bg", "relative_intensity": null, "raman_active": true, "kinetic_energy": "O 75%, V 25%"}, {"frequency_cm-1": 145, "symmetry": "Au (∥ b)", "relative_intensity": 0, "raman_active": false, "kinetic_energy": "O 74%, V 26%"}, {"frequency_cm-1": 146, "symmetry": "Ag", "relative_intensity": null, "raman_active": true, "kinetic_energy": "V 54%, O 46%"}, {"frequency_cm-1": 150, "symmetry": "Au (∥ b)", "relative_intensity": 0, "raman_active": false, "kinetic_energy": "O 71%, V 29%"}, {"frequency_cm-1": 152, "symmetry": "Ag", "relative_intensity": null, "raman_active": true, "kinetic_energy": "O 74%, V 26%"}, {"frequency_cm-1": 152, "symmetry": "Bg", "relative_intensity": null, "raman_active": true, "kinetic_energy": "O 77%, V 23%"}, {"frequency_cm-1": 155, "symmetry": "Bg", "relative_intensity": null, "raman_active": true, "kinetic_energy": "O 73%, V 27%"}, {"frequency_cm-1": 159, "symmetry": "Bu (⊥ b)", "relative_intensity": 0, "raman_active": false, "kinetic_energy": "O 84%, V 16%"}, {"frequency_cm-1": 163, "symmetry": "Au (∥ b)", "relative_intensity": 0, "raman_active": false, "kinetic_energy": "O 57%, V 43%"}, {"frequency_cm-1": 164, "symmetry": "Bu (⊥ b)", "relative_intensity": 0, "raman_active": false, "kinetic_energy": "O 73%, V 27%"}, {"frequency_cm-1": 175, "symmetry": "Bg", "relative_intensity": null, "raman_active": true, "kinetic_energy": "O 84%, V 16%"}, {"frequency_cm-1": 176, "symmetry": "Bu (⊥ b)", "relative_intensity": 0, "raman_active": false, "kinetic_energy": "O 77%, V 23%"}, {"frequency_cm-1": 176, "symmetry": "Ag", "relative_intensity": null, "raman_active": true, "kinetic_energy": "V 58%, O 42%"}, {"frequency_cm-1": 180, "symmetry": "Ag", "relative_intensity": null, "raman_active": true, "kinetic_energy": "O 58%, V 42%"}, {"frequency_cm-1": 182, "symmetry": "Au (∥ b)", "relative_intensity": 0, "raman_active": false, "kinetic_energy": "O 79%, V 21%"}, {"frequency_cm-1": 188, "symmetry": "Bu (⊥ b)", "relative_intensity": 0, "raman_active": false, "kinetic_energy": "V 52%, O 48%"}, {"frequency_cm-1": 194, "symmetry": "Bu (⊥ b)", "relative_intensity": 1, "raman_active": false, "kinetic_energy": "O 53%, V 47%"}, {"frequency_cm-1": 195, "symmetry": "Ag", "relative_intensity": null, "raman_active": true, "kinetic_energy": "O 59%, V 41%"}, {"frequency_cm-1": 197, "symmetry": "Bg", "relative_intensity": null, "raman_active": true, "kinetic_energy": "O 90%"}, {"frequency_cm-1": 198, "symmetry": "Au (∥ b)", "relative_intensity": 0, "raman_active": false, "kinetic_energy": "O 90%"}, {"frequency_cm-1": 207, "symmetry": "Bu (⊥ b)", "relative_intensity": 0, "raman_active": false, "kinetic_energy": "O 77%, V 23%"}, {"frequency_cm-1": 208, "symmetry": "Ag", "relative_intensity": null, "raman_active": true, "kinetic_energy": "O 59%, V 41%"}, {"frequency_cm-1": 210, "symmetry": "Au (∥ b)", "relative_intensity": 1, "raman_active": false, "kinetic_energy": "O 78%, V 22%"}, {"frequency_cm-1": 219, "symmetry": "Ag", "relative_intensity": null, "raman_active": true, "kinetic_energy": "V 58%, O 42%"}, {"frequency_cm-1": 222, "symmetry": "Bu (⊥ b)", "relative_intensity": 0, "raman_active": false, "kinetic_energy": "O 58%, V 42%"}, {"frequency_cm-1": 227, "symmetry": "Bg", "relative_intensity": null, "raman_active": true, "kinetic_energy": "O 85%"}, {"frequency_cm-1": 231, "symmetry": "Ag", "relative_intensity": null, "raman_active": true, "kinetic_energy": "O 78%, V 22%"}, {"frequency_cm-1": 239, "symmetry": "Bu (⊥ b)", "relative_intensity": 0, "raman_active": false, "kinetic_energy": "V 60%, O 40%"}, {"frequency_cm-1": 240, "symmetry": "Au (∥ b)", "relative_intensity": 0, "raman_active": false, "kinetic_energy": "O 89%"}, {"frequency_cm-1": 241, "symmetry": "Bg", "relative_intensity": null, "raman_active": true, "kinetic_energy": "O 86%"}, {"frequency_cm-1": 241, "symmetry": "Bu (⊥ b)", "relative_intensity": 1, "raman_active": false, "kinetic_energy": "V 53%, O 47%"}, {"frequency_cm-1": 242, "symmetry": "Ag", "relative_intensity": null, "raman_active": true, "kinetic_energy": "O 79%, V 21%"}, {"frequency_cm-1": 252, "symmetry": "Au (∥ b)", "relative_intensity": 0, "raman_active": false, "kinetic_energy": "O 84%, V 16%"}, {"frequency_cm-1": 256, "symmetry": "Ag", "relative_intensity": null, "raman_active": true, "kinetic_energy": "O 66%, V 34%"}, {"frequency_cm-1": 256, "symmetry": "Bu (⊥ b)", "relative_intensity": 0, "raman_active": false, "kinetic_energy": "O 78%, V 22%"}, {"frequency_cm-1": 260, "symmetry": "Bg", "relative_intensity": null, "raman_active": true, "kinetic_energy": "O 84%, V 16%"}, {"frequency_cm-1": 262, "symmetry": "Ag", "relative_intensity": null, "raman_active": true, "kinetic_energy": "O 89%"}, {"frequency_cm-1": 266, "symmetry": "Au (∥ b)", "relative_intensity": 2, "raman_active": false, "kinetic_energy": "O 91%"}, {"frequency_cm-1": 266, "symmetry": "Bg", "relative_intensity": null, "raman_active": true, "kinetic_energy": "O 87%"}, {"frequency_cm-1": 269, "symmetry": "Bu (⊥ b)", "relative_intensity": 5, "raman_active": false, "kinetic_energy": "O 82%, V 18%"}, {"frequency_cm-1": 272, "symmetry": "Ag", "relative_intensity": null, "raman_active": true, "kinetic_energy": "O 73%, V 27%"}, {"frequency_cm-1": 278, "symmetry": "Bu (⊥ b)", "relative_intensity": 2, "raman_active": false, "kinetic_energy": "O 76%, V 24%"}, {"frequency_cm-1": 282, "symmetry": "Bg", "relative_intensity": null, "raman_active": true, "kinetic_energy": "O 85%, V 15%"}, {"frequency_cm-1": 284, "symmetry": "Au (∥ b)", "relative_intensity": 0, "raman_active": false, "kinetic_energy": "O 85%, V 15%"}, {"frequency_cm-1": 292, "symmetry": "Ag", "relative_intensity": null, "raman_active": true, "kinetic_energy": "O 61%, V 39%"}, {"frequency_cm-1": 294, "symmetry": "Bu (⊥ b)", "relative_intensity": 1, "raman_active": false, "kinetic_energy": "O 58%, V 42%"}, {"frequency_cm-1": 294, "symmetry": "Bg", "relative_intensity": null, "raman_active": true, "kinetic_energy": "O 86%"}, {"frequency_cm-1": 304, "symmetry": "Bu (⊥ b)", "relative_intensity": 8, "raman_active": false, "kinetic_energy": "O 69%, V 31%"}, {"frequency_cm-1": 306, "symmetry": "Ag", "relative_intensity": null, "raman_active": true, "kinetic_energy": "O 67%, V 33%"}, {"frequency_cm-1": 311, "symmetry": "Bg", "relative_intensity": null, "raman_active": true, "kinetic_energy": "O 84%, V 16%"}, {"frequency_cm-1": 311, "symmetry": "Au (∥ b)", "relative_intensity": 0, "raman_active": false, "kinetic_energy": "O 87%"}, {"frequency_cm-1": 315, "symmetry": "Bu (⊥ b)", "relative_intensity": 1, "raman_active": false, "kinetic_energy": "O 78%, V 22%"}, {"frequency_cm-1": 318, "symmetry": "Au (∥ b)", "relative_intensity": 0, "raman_active": false, "kinetic_energy": "O 79%, V 21%"}, {"frequency_cm-1": 326, "symmetry": "Au (∥ b)", "relative_intensity": 0, "raman_active": false, "kinetic_energy": "O 84%, V 16%"}, {"frequency_cm-1": 329, "symmetry": "Ag", "relative_intensity": null, "raman_active": true, "kinetic_energy": "O 68%, V 32%"}, {"frequency_cm-1": 330, "symmetry": "Bg", "relative_intensity": null, "raman_active": true, "kinetic_energy": "O 76%, V 24%"}, {"frequency_cm-1": 337, "symmetry": "Ag", "relative_intensity": null, "raman_active": true, "kinetic_energy": "O 84%, V 16%"}, {"frequency_cm-1": 337, "symmetry": "Bg", "relative_intensity": null, "raman_active": true, "kinetic_energy": "O 82%, V 18%"}, {"frequency_cm-1": 339, "symmetry": "Bu (⊥ b)", "relative_intensity": 2, "raman_active": false, "kinetic_energy": "O 73%, V 27%"}, {"frequency_cm-1": 340, "symmetry": "Au (∥ b)", "relative_intensity": 0, "raman_active": false, "kinetic_energy": "O 76%, V 24%"}, {"frequency_cm-1": 342, "symmetry": "Bg", "relative_intensity": null, "raman_active": true, "kinetic_energy": "O 83%, V 17%"}, {"frequency_cm-1": 344, "symmetry": "Au (∥ b)", "relative_intensity": 0, "raman_active": false, "kinetic_energy": "O 71%, V 29%"}, {"frequency_cm-1": 348, "symmetry": "Bu (⊥ b)", "relative_intensity": 3, "raman_active": false, "kinetic_energy": "V 53%, O 47%"}, {"frequency_cm-1": 351, "symmetry": "Ag", "relative_intensity": null, "raman_active": true, "kinetic_energy": "V 60%, O 40%"}, {"frequency_cm-1": 355, "symmetry": "Ag", "relative_intensity": null, "raman_active": true, "kinetic_energy": "O 80%, V 20%"}, {"frequency_cm-1": 357, "symmetry": "Bu (⊥ b)", "relative_intensity": 5, "raman_active": false, "kinetic_energy": "O 76%, V 24%"}, {"frequency_cm-1": 360, "symmetry": "Bg", "relative_intensity": null, "raman_active": true, "kinetic_energy": "O 78%, V 22%"}, {"frequency_cm-1": 360, "symmetry": "Bu (⊥ b)", "relative_intensity": 4, "raman_active": false, "kinetic_energy": "O 78%, V 22%"}, {"frequency_cm-1": 364, "symmetry": "Au (∥ b)", "relative_intensity": 3, "raman_active": false, "kinetic_energy": "O 91%"}, {"frequency_cm-1": 371, "symmetry": "Ag", "relative_intensity": null, "raman_active": true, "kinetic_energy": "O 91%"}, {"frequency_cm-1": 381, "symmetry": "Bu (⊥ b)", "relative_intensity": 0, "raman_active": false, "kinetic_energy": "O 64%, V 36%"}, {"frequency_cm-1": 382, "symmetry": "Bg", "relative_intensity": null, "raman_active": true, "kinetic_energy": "V 63%, O 37%"}, {"frequency_cm-1": 382, "symmetry": "Ag", "relative_intensity": null, "raman_active": true, "kinetic_energy": "O 66%, V 34%"}, {"frequency_cm-1": 383, "symmetry": "Au (∥ b)", "relative_intensity": 3, "raman_active": false, "kinetic_energy": "V 63%, O 37%"}, {"frequency_cm-1": 391, "symmetry": "Bu (⊥ b)", "relative_intensity": 3, "raman_active": false, "kinetic_energy": "O 71%, V 29%"}, {"frequency_cm-1": 393, "symmetry": "Ag", "relative_intensity": null, "raman_active": true, "kinetic_energy": "O 68%, V 32%"}, {"frequency_cm-1": 400, "symmetry": "Bg", "relative_intensity": null, "raman_active": true, "kinetic_energy": "V 60%, O 40%"}, {"frequency_cm-1": 402, "symmetry": "Au (∥ b)", "relative_intensity": 35, "raman_active": false, "kinetic_energy": "V 65%, O 35%"}, {"frequency_cm-1": 403, "symmetry": "Bg", "relative_intensity": null, "raman_active": true, "kinetic_energy": "V 71%, O 29%"}, {"frequency_cm-1": 406, "symmetry": "Au (∥ b)", "relative_intensity": 5, "raman_active": false, "kinetic_energy": "V 64%, O 36%"}, {"frequency_cm-1": 408, "symmetry": "Bu (⊥ b)", "relative_intensity": 0, "raman_active": false, "kinetic_energy": "O 57%, V 43%"}, {"frequency_cm-1": 410, "symmetry": "Bg", "relative_intensity": null, "raman_active": true, "kinetic_energy": "O 62%, V 38%"}, {"frequency_cm-1": 411, "symmetry": "Ag", "relative_intensity": null, "raman_active": true, "kinetic_energy": "O 58%, V 42%"}, {"frequency_cm-1": 411, "symmetry": "Bu (⊥ b)", "relative_intensity": 8, "raman_active": false, "kinetic_energy": "O 58%, V 42%"}, {"frequency_cm-1": 412, "symmetry": "Au (∥ b)", "relative_intensity": 4, "raman_active": false, "kinetic_energy": "O 64%, V 36%"}, {"frequency_cm-1": 414, "symmetry": "Ag", "relative_intensity": null, "raman_active": true, "kinetic_energy": "O 57%, V 43%"}, {"frequency_cm-1": 419, "symmetry": "Bu (⊥ b)", "relative_intensity": 6, "raman_active": false, "kinetic_energy": "O 72%, V 28%"}, {"frequency_cm-1": 422, "symmetry": "Ag", "relative_intensity": null, "raman_active": true, "kinetic_energy": "O 70%, V 30%"}, {"frequency_cm-1": 461, "symmetry": "Au (∥ b)", "relative_intensity": 2, "raman_active": false, "kinetic_energy": "O 96%"}, {"frequency_cm-1": 463, "symmetry": "Bg", "relative_intensity": null, "raman_active": true, "kinetic_energy": "O 96%"}, {"frequency_cm-1": 481, "symmetry": "Au (∥ b)", "relative_intensity": 0, "raman_active": false, "kinetic_energy": "O 98%"}, {"frequency_cm-1": 483, "symmetry": "Bg", "relative_intensity": null, "raman_active": true, "kinetic_energy": "O 98%"}, {"frequency_cm-1": 504, "symmetry": "Bu (⊥ b)", "relative_intensity": 12, "raman_active": false, "kinetic_energy": "O 82%, V 18%"}, {"frequency_cm-1": 504, "symmetry": "Ag", "relative_intensity": null, "raman_active": true, "kinetic_energy": "O 80%, V 20%"}, {"frequency_cm-1": 524, "symmetry": "Bu (⊥ b)", "relative_intensity": 28, "raman_active": false, "kinetic_energy": "O 84%, V 16%"}, {"frequency_cm-1": 526, "symmetry": "Ag", "relative_intensity": null, "raman_active": true, "kinetic_energy": "O 82%, V 18%"}, {"frequency_cm-1": 532, "symmetry": "Bg", "relative_intensity": null, "raman_active": true, "kinetic_energy": "V 56%, O 44%"}, {"frequency_cm-1": 537, "symmetry": "Au (∥ b)", "relative_intensity": 0, "raman_active": false, "kinetic_energy": "V 57%, O 43%"}, {"frequency_cm-1": 543, "symmetry": "Bu (⊥ b)", "relative_intensity": 3, "raman_active": false, "kinetic_energy": "V 52%, O 48%"}, {"frequency_cm-1": 548, "symmetry": "Ag", "relative_intensity": null, "raman_active": true, "kinetic_energy": "V 52%, O 48%"}, {"frequency_cm-1": 657, "symmetry": "Bg", "relative_intensity": null, "raman_active": true, "kinetic_energy": "O 72%, V 28%", "motion": "stretches V–O"}, {"frequency_cm-1": 660, "symmetry": "Au (∥ b)", "relative_intensity": 20, "raman_active": false, "kinetic_energy": "O 72%, V 28%", "motion": "stretches V–O"}, {"frequency_cm-1": 703, "symmetry": "Bg", "relative_intensity": null, "raman_active": true, "kinetic_energy": "O 70%, V 30%", "motion": "stretches V–O"}, {"frequency_cm-1": 707, "symmetry": "Au (∥ b)", "relative_intensity": 100, "raman_active": false, "kinetic_energy": "O 70%, V 30%", "motion": "stretches V–O"}, {"frequency_cm-1": 728, "symmetry": "Bu (⊥ b)", "relative_intensity": 24, "raman_active": false, "kinetic_energy": "O 76%, V 24%", "motion": "stretches V–O"}, {"frequency_cm-1": 744, "symmetry": "Ag", "relative_intensity": null, "raman_active": true, "kinetic_energy": "O 75%, V 25%", "motion": "stretches V–O"}, {"frequency_cm-1": 763, "symmetry": "Bu (⊥ b)", "relative_intensity": 13, "raman_active": false, "kinetic_energy": "O 74%, V 26%", "motion": "stretches V–O"}, {"frequency_cm-1": 774, "symmetry": "Bg", "relative_intensity": null, "raman_active": true, "kinetic_energy": "O 72%, V 28%", "motion": "stretches V–O"}, {"frequency_cm-1": 776, "symmetry": "Ag", "relative_intensity": null, "raman_active": true, "kinetic_energy": "O 75%, V 25%", "motion": "stretches V–O"}, {"frequency_cm-1": 780, "symmetry": "Au (∥ b)", "relative_intensity": 0, "raman_active": false, "kinetic_energy": "O 71%, V 29%", "motion": "stretches V–O"}, {"frequency_cm-1": 825, "symmetry": "Bu (⊥ b)", "relative_intensity": 69, "raman_active": false, "kinetic_energy": "O 73%, V 27%", "motion": "stretches V–O"}, {"frequency_cm-1": 862, "symmetry": "Ag", "relative_intensity": null, "raman_active": true, "kinetic_energy": "O 75%, V 25%", "motion": "stretches V–O"}, {"frequency_cm-1": 865, "symmetry": "Au (∥ b)", "relative_intensity": 2, "raman_active": false, "kinetic_energy": "O 69%, V 31%", "motion": "stretches V–O"}, {"frequency_cm-1": 870, "symmetry": "Bg", "relative_intensity": null, "raman_active": true, "kinetic_energy": "O 69%, V 31%", "motion": "stretches V–O"}, {"frequency_cm-1": 888, "symmetry": "Au (∥ b)", "relative_intensity": 0, "raman_active": false, "kinetic_energy": "O 66%, V 34%", "motion": "stretches V–O"}, {"frequency_cm-1": 888, "symmetry": "Ag", "relative_intensity": null, "raman_active": true, "kinetic_energy": "O 72%, V 28%", "motion": "stretches V–O"}, {"frequency_cm-1": 891, "symmetry": "Bg", "relative_intensity": null, "raman_active": true, "kinetic_energy": "O 66%, V 34%", "motion": "stretches V–O"}, {"frequency_cm-1": 892, "symmetry": "Ag", "relative_intensity": null, "raman_active": true, "kinetic_energy": "O 72%, V 28%", "motion": "stretches V–O"}, {"frequency_cm-1": 895, "symmetry": "Bu (⊥ b)", "relative_intensity": 27, "raman_active": false, "kinetic_energy": "O 73%, V 27%", "motion": "stretches V–O"}, {"frequency_cm-1": 912, "symmetry": "Bu (⊥ b)", "relative_intensity": 69, "raman_active": false, "kinetic_energy": "O 78%, V 22%", "motion": "stretches V–O"}, {"frequency_cm-1": 923, "symmetry": "Ag", "relative_intensity": null, "raman_active": true, "kinetic_energy": "O 85%, V 15%", "motion": "stretches V–O"}, {"frequency_cm-1": 924, "symmetry": "Bu (⊥ b)", "relative_intensity": 10, "raman_active": false, "kinetic_energy": "O 84%, V 16%", "motion": "stretches V–O"}, {"frequency_cm-1": 929, "symmetry": "Bg", "relative_intensity": null, "raman_active": true, "kinetic_energy": "O 85%", "motion": "stretches V–O"}, {"frequency_cm-1": 930, "symmetry": "Au (∥ b)", "relative_intensity": 27, "raman_active": false, "kinetic_energy": "O 85%", "motion": "stretches V–O"}, {"frequency_cm-1": 939, "symmetry": "Ag", "relative_intensity": null, "raman_active": true, "kinetic_energy": "O 93%", "motion": "stretches V–O"}, {"frequency_cm-1": 939, "symmetry": "Bg", "relative_intensity": null, "raman_active": true, "kinetic_energy": "O 94%", "motion": "stretches V–O"}, {"frequency_cm-1": 940, "symmetry": "Bu (⊥ b)", "relative_intensity": 20, "raman_active": false, "kinetic_energy": "O 94%", "motion": "stretches V–O"}, {"frequency_cm-1": 941, "symmetry": "Au (∥ b)", "relative_intensity": 0, "raman_active": false, "kinetic_energy": "O 94%", "motion": "stretches V–O"}, {"frequency_cm-1": 945, "symmetry": "Bu (⊥ b)", "relative_intensity": 31, "raman_active": false, "kinetic_energy": "O 78%, V 22%", "motion": "stretches V–O"}, {"frequency_cm-1": 965, "symmetry": "Ag", "relative_intensity": null, "raman_active": true, "kinetic_energy": "O 79%, V 21%", "motion": "stretches V–O"}, {"frequency_cm-1": 1011, "symmetry": "Bu (⊥ b)", "relative_intensity": 3, "raman_active": false, "kinetic_energy": "O 76%, V 24%", "motion": "stretches V–O"}, {"frequency_cm-1": 1014, "symmetry": "Ag", "relative_intensity": null, "raman_active": true, "kinetic_energy": "O 78%, V 22%", "motion": "stretches V–O"}, {"frequency_cm-1": 1043, "symmetry": "Ag", "relative_intensity": null, "raman_active": true, "kinetic_energy": "O 77%, V 23%", "motion": "stretches V–O"}, {"frequency_cm-1": 1051, "symmetry": "Ag", "relative_intensity": null, "raman_active": true, "kinetic_energy": "O 76%, V 24%", "motion": "stretches V–O"}, {"frequency_cm-1": 1053, "symmetry": "Bu (⊥ b)", "relative_intensity": 0, "raman_active": false, "kinetic_energy": "O 78%, V 22%", "motion": "stretches V–O"}, {"frequency_cm-1": 1062, "symmetry": "Bu (⊥ b)", "relative_intensity": 1, "raman_active": false, "kinetic_energy": "O 77%, V 23%", "motion": "stretches V–O"}]}, "structure": {"cell": {"a": 8.198, "b": 10.354, "c": 16.524, "beta": 90.28}, "sites": [["V", "4i", 0.1406, 0, 0.3479], ["V", "4i", 0.1555, 0, 0.1069], ["V", "4i", 0.2105, 0, 0.578], ["V", "4i", 0.2222, 0, 0.8767], ["V", "8j", 0.0175, 0.2874, 0.6488], ["V", "8j", 0.0195, 0.2855, 0.8535], ["O", "4i", 0.1207, 0, 0.2512], ["O", "4i", 0.1837, 0, 0.4821], ["O", "4i", 0.1894, 0, 0.0118], ["O", "4i", 0.2419, 0, 0.7809], ["O", "8j", 0.0332, 0.1236, 0.8859], ["O", "8j", 0.0394, 0.1224, 0.6191], ["O", "8j", 0.0402, 0.2859, 0.25], ["O", "8j", 0.1188, 0.3655, 0.094], ["O", "8j", 0.1259, 0.3688, 0.4031], ["O", "8j", 0.1961, 0.3618, 0.6426], ["O", "8j", 0.1996, 0.36, 0.8592]], "relaxed_in": "r²SCAN+U (U = 1 eV on V)", "starting_structure": "a calculated one from the Materials Project"}, "ground_state": {"method": "r²SCAN+U", "program": "dft", "energy_above_hull_meV_per_atom": 1, "magnetic_order": "ferromagnetic", "kind_of_order_is_decided_in_this_method": false}, "notes_on_the_results": {"notes": ["HSE06 gave no electronic permittivity. One of its runs stopped before its end. So PBEsol stood in for HSE06, with a U of 2.4 eV on V. In our tests PBEsol+U's value was 8 to 34% above HSE06's in seven magnets, and 81% in one with a narrow gap, so it doesn't compare well with another crystal's in HSE06.", "The Born charges, as means over directions and each element's atoms, are 4.32 for V and −1.92 for O. A line's dipole needn't follow from the mean Born charges, since their principal values run from −4.87 to −0.47 for O.", "The remaining notes are on the crystal's structure and ground state.", "The crystal's relaxation began in space group Cmcm with 52 atoms in the primitive cell, and didn't keep that symmetry.", "The magnetic order is undecided, since the lowest states are too close to rank with confidence.", "The gap depends on the order: in r²SCAN+U and on the same k-points, another state, with opposed spins and no net moment, has a gap that is 0.08 eV wider."]}, "run_times": {"this_property": ["r²SCAN+U finite-difference Γ-point phonons with their ground state (52 atoms, 30 k-points, spin-polarised): 3.3 h on 16 vCPUs (Intel Xeon).", "r²SCAN+U single point with Berry-phase polarisation, 173 runs (52 atoms, 108 k-points, spin-polarised): 79 s to 9.9 min each on 16 vCPUs, summing to 13 h.", "HSE06 single point, unfinished (52 atoms, 16 k-points, spin-polarised): 5.0 h on 16 vCPUs (AMD EPYC).", "PBEsol+U single point, 3 runs (52 atoms, spin-polarised): from 10 s (16 k-points) to 55 s (60 k-points) on 16 vCPUs, summing to 77 s.", "PBEsol+U search for the lowest filling of the orbitals (52 atoms, 9 k-points, spin-polarised, light settings): 4.8 min on 4 vCPUs (Intel Xeon).", "PBEsol+U single point with band energies, 2 runs (52 atoms, 60 k-points, spin-polarised): 2.3 min (bands at 5 k-points) and 2.9 min (bands at 50 k-points) on 16 vCPUs (Intel Xeon).", "PBEsol+U DFPT permittivity and Born charges with their ground state (52 atoms, 30 k-points, further k-points of its own for the field's response, spin-polarised): 5.7 min on 16 vCPUs (Intel Xeon).", "Together these used 351 vCPU-hours."]}}